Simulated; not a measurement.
{"property": "capture of carriers at a defect's level", "host": "4H-SiC", "formula": "SiC", "space_group": "P6_3mc", "defect": "B on a site of Si next to an interstitial F", "symbol": "B_Si–F_i", "level": "(0/-1)", "lies_on": "the quasi-cubic site of Si", "method": "Every value is calculated by DFT, and not measured, in our plane-wave PAW DFT code. Each is under its method's name: the screened hybrid HSE06; DD-r²SCAN, which is r²SCAN with a share of 1/ε∞ = 0.151 of unscreened exact exchange; the middle-range hybrid HISS; or plain r²SCAN, whose gap is too narrow. The cell has 160 sites, on r²SCAN's lattice, with a shifted 2×2×2 k-mesh and smooth cutoffs centred on 510 eV (HSE06 and HISS) and 570 eV (DD-r²SCAN and r²SCAN). Each charge's start came from a search of many sites, shapes and spins in r²SCAN and HSE06, on an earlier build. HSE06 relaxed those starts. To find two states that a downhill path joins, one charge's structure is then given the other charge and relaxed. Each method relaxed both states at those spins, and followed each along the line through the minima, with closed shells kept unpolarised. Lower electronic states were searched for at both minima's structures, and not at the other points. The points take a looser SCF tolerance than the default, which moved a test's energy by under 0.2 meV. Where the carrier leaves its orbital on the defect, the difference of the two curves is extended as a straight line. Levels have Kumagai and Oba's correction (Phys. Rev. B 89, 195205), and count from that method's own band edges. The ions beyond the cell are added, as a second vibration that a point charge displaces, to the relaxation energies, Huang–Rhys factors, light, barriers and cross-sections. Cross-sections follow Alkauskas, Yan and Van de Walle (Phys. Rev. B 90, 075202), on each method's anharmonic curves. All take HSE06's electron–phonon coupling with the bands within 26 meV of the edge, uncorrected for the cell's charge, and a point charge's Sommerfeld factor at HSE06's harmonic mean mass. That analysis is by our own code. There is no spin–orbit coupling, dispersion term, vibrational entropy or narrowing of the gap by vibrations.", "lab_check": {"result": "This kind missed most of the marks that were set before it was compared with measurements. Only its levels passed. The figures are HSE06's, mostly for Si, Ge and GaN, and no gate oxide or silicon nitride was checked.", "levels": "Passed in HSE06 and DD-r²SCAN, and missed in the other two. 55 of 57 were found, and missed by 0.13 eV on average (10% of the gap), and by up to 0.67. DD-r²SCAN's missed by 0.13, HISS's by 0.18 and r²SCAN's by 0.28. Differences within a host missed by 0.14 eV, which is 90% of their mean size, though those over 0.2 eV had the right sign in 93% of pairs. The only three in oxides (Ga₂O₃ and ZnO) were all about 0.4 eV too shallow (34 to 71% of their depth). HSE06's gaps of GaN and AlN are 8% too narrow, and the other hybrids' 5 to 16% too wide. Oxides' gaps may be further off.", "relaxation_energies": "Missed. 20 were too large by 0.17 eV on average (53% of the measured mean), as an offset and not a factor, and the other hybrids' were larger still. In GaN about 0.07 eV of that comes from how the measured ones are defined. Changes within a host were good to 28%, and those over 0.1 eV had the right sign in 96% of pairs. Ten phonon energies were 37% too low, largely as they leave out the ions beyond the cell.", "light": "Missed. All 16 energies were too low, by 0.45 eV on average (17%; DD-r²SCAN's missed by 12% and HISS's by 11%) and by up to 1.3 in ZnO, though changes over 0.2 eV within a host all had the right sign. Ten widths in GaN were within 11% on average, but their order was unreliable.", "cross_sections": "Missed badly. 30 of 44 got a value. The 16 that release under three times their relaxation energy were off by a median factor of 10, and by up to 10⁵. The other 14 were off by a median factor of about 6,000, and by up to 10¹⁰ or more, nearly all too low, as were all 7 at attractive centres.", "barriers": "Missed. The cross-sections' own had a value for only 11, which missed by 0.02 eV on average, or as much as their size. Of the 16 classical barriers on the curves, 8 were under 0.1 eV, and the rest were 0.12 to 2.3 eV. So a high barrier or a small cross-section here doesn't show that the real capture is slow."}, "known_error": "A random sample, of 69 levels of 25 defects, was repeated in HSE06 in a cell about twice as large, at one k-point. In gaps over 2 eV the levels moved by 0.3% of the gap on average, the relaxation energies by 1.5% of their mean and the barriers by 5% of theirs. In narrower gaps those were 1.3%, 7% and 27%, the last mostly in a few cases. Cross-sections typically moved under twofold, but at worst by over 10⁵ (in Ge). By the later, fuller set of those repeats, about one in nine distances between the minima, and one in seven Huang–Rhys factors, moved by 10% or more. Searching 26 crossings in all coordinates changed their barriers by about 20% of their mean, and lowered 5 by over 0.1 eV. In a small cell, VASP's HSE06 repeated 172 sums of the two relaxation energies to 0.3% of their mean in the wider gaps, and to 0.5% in the narrower. In one more it ended in another electronic state, and was 55% higher. A barrier that rests on an extended curve is rough. Searching 61 defects again, with three times the random moves, found a lower state at 7 of their 183 stable charges (4%).", "definitions": "Q is the mass-weighted distance along the straight line from the higher charge's minimum (x = 0) to the lower's (x = 1). A charge's relaxation energy is its energy at the other's structure above its own minimum. Its phonon energy is from the cell's curvature along Q about that minimum, and its Huang–Rhys factor counts the phonons in its relaxation. A barrier on the curves is the least classical energy at which the two states meet, with the carrier at its band's edge. Tunnelling or a crossing off the line can make a real activation energy far lower, and a repulsive centre's field adds to it. Marcus's is (released − λ)²/4λ, for the mean relaxation energy λ, where the two are within twofold. A capture is inverted if it releases more than the final charge's relaxation energy. Light's energies are vertical ones, between the level and that band's edge. They're given where they lie in the gap and both charges keep the carrier on the defect, and don't show that it glows. A width is at half height, for a Gaussian. It takes one vibration along the line for all those in the cell, and so is narrower than they would give wherever soft and stiff ones both take part. A cross-section is for direct capture by many phonons alone, into one final structure, and is the coefficient over √(3kT/m), with the density-of-states mass. It leaves out capture through excited or hydrogen-like states, other vibrations, Auger capture and light, so a real one can be far larger. The carrier is taken to be in its band, though many oxides trap holes by themselves. A host's atom between the sites, with an empty site beside it, has sometimes just swung aside by about 1 Å, with its bonds whole. A small v is a vacancy.", "notes_with_values_in_HSE06_unless_they_name_another_method": ["Some of these results are doubtful; see the notes after them."], "band_gap_eV": {"HSE06": 3.14, "DD-r²SCAN": 3.5, "HISS": 3.68, "r²SCAN": 2.61}, "level_above_valence_band_eV": {"HSE06": 2.64, "DD-r²SCAN": 2.66, "HISS": 2.98, "r²SCAN": 2.11}, "distance_between_the_minima_u½Å": {"HSE06": 2.25, "DD-r²SCAN": 2.2, "HISS": 2.05, "r²SCAN": 2.31}, "longest_move_of_an_atom_Å": {"HSE06": 0.38, "DD-r²SCAN": 0.37, "HISS": 0.38, "r²SCAN": 0.38}, "part_of_each_relaxation_energy_from_ions_beyond_the_cell_eV": 0.09, "states": [{"charge": 0, "net_spin_μB": 0, "structure_in_HSE06": "One B lies 0.51 Å from a 4-fold site of Si, with 1 F at 1.52 Å and 3 C at 1.67 to 1.71 Å. One F lies between the sites, with 1 C at 1.46 Å and 1 B at 1.52 Å. Those two atoms are 1.52 Å apart.", "relaxation_energy_eV": {"HSE06": 1.44, "DD-r²SCAN": 1.43, "HISS": 1.61, "r²SCAN": 1.26}, "phonon_energy_meV": {"HSE06": 62, "DD-r²SCAN": 62, "HISS": 73, "r²SCAN": 55}, "Huang_Rhys_factor": {"HSE06": 22.0, "DD-r²SCAN": 22.0, "HISS": 21.0, "r²SCAN": 22.0}}, {"charge": -1, "net_spin_μB": 1, "structure_in_HSE06": "One B lies 0.48 Å from a 4-fold site of Si, with 1 F at 1.38 Å and 3 C at 1.71 to 1.72 Å. One F lies 0.94 Å from a 4-fold site of Si, with 1 B at 1.38 Å, 3 C at 1.90 to 2.33 Å and 1 Si at 2.32 Å. Those two atoms are 1.38 Å apart.", "relaxation_is_a_rough_one_from_an_extended_curve_in": "HSE06, DD-r²SCAN, HISS and r²SCAN", "relaxation_energy_eV": {"HSE06": 1.59, "DD-r²SCAN": 1.72, "HISS": 1.87, "r²SCAN": 1.48}, "phonon_energy_meV": {"HSE06": 56, "DD-r²SCAN": 59, "HISS": 65, "r²SCAN": 54}, "Huang_Rhys_factor": {"HSE06": 28.0, "DD-r²SCAN": 28.0, "HISS": 28.0, "r²SCAN": 27.0}}], "electron_capture": {"reaction": "B_Si–F_i(0) + e⁻ → B_Si–F_i(-1)", "centre": "neutral", "energy_released_eV": {"HSE06": 0.5, "DD-r²SCAN": 0.84, "HISS": 0.7, "r²SCAN": 0.49}, "barrier_rests_on_an_extended_curve_in": "HSE06, DD-r²SCAN, HISS and r²SCAN", "Marcus's_barrier_eV": {"HSE06": 0.17, "DD-r²SCAN": 0.09, "HISS": 0.16, "r²SCAN": 0.14}, "absorbed_light_that_frees_the_carrier_eV": {"HSE06": 1.94, "DD-r²SCAN": 2.26, "HISS": 2.3, "r²SCAN": 1.75}, "direct_multiphonon_cross_section_at_300_K_cm²": {"HSE06": 3.1e-18, "DD-r²SCAN": 1.1e-16, "HISS": 5.3e-18, "r²SCAN": 9.7e-18}, "its_range_among_the_hybrids_in_decades": 1.6, "in_HSE06": {"coupling_eV_per_u½Å": 0.049, "coupling_taken_at": "B_Si–F_i(-1)", "Sommerfeld_factor_at_300_K": 1.0, "coefficient_at_300_K_cm³_per_s": 6.1e-11, "cross_section_cm²": {"150 K": 2.4e-19, "450 K": 1.8e-17}, "its_activation_energy_near_300_K_eV": 0.12}}, "hole_capture": {"reaction": "B_Si–F_i(-1) + h⁺ → B_Si–F_i(0)", "centre": "attractive", "energy_released_eV": {"HSE06": 2.64, "DD-r²SCAN": 2.66, "HISS": 2.98, "r²SCAN": 2.11}, "Marcus's_barrier_eV": {"HSE06": 0.21, "DD-r²SCAN": 0.19, "HISS": 0.22, "r²SCAN": 0.1}, "emitted_light_eV": {"HSE06": 1.2, "DD-r²SCAN": 1.24, "HISS": 1.38, "r²SCAN": 0.86}, "its_width_at_0_K_eV": {"HSE06": 0.49, "DD-r²SCAN": 0.5, "HISS": 0.56, "r²SCAN": 0.45}, "doubts_on_the_cross_section": "An attractive centre often captures much faster through its hydrogen-like states.", "direct_multiphonon_cross_section_at_300_K_cm²": {"HSE06": 7.1e-19, "DD-r²SCAN": 3.9e-19, "HISS": 2.1e-19, "r²SCAN": 3.9e-17}, "its_range_among_the_hybrids_in_decades": 0.5, "in_HSE06": {"coupling_eV_per_u½Å": 0.064, "coupling_taken_at": "B_Si–F_i(-1)", "Sommerfeld_factor_at_300_K": 13.0, "coefficient_at_300_K_cm³_per_s": 6.5e-12, "cross_section_cm²": {"150 K": 6.8e-19, "450 K": 1.4e-18}, "its_activation_energy_near_300_K_eV": 0.03}}, "agreement_between_methods": {"the_level_lies": {"in the gap's upper half": "HSE06, DD-r²SCAN, HISS and r²SCAN"}, "the_lower_barrier_on_the_curves_is": {"the electron's": "HSE06, DD-r²SCAN, HISS and r²SCAN"}, "the_electron's_capture_is": {"not inverted": "HSE06, DD-r²SCAN, HISS and r²SCAN"}, "the_hole's_capture_is": {"inverted": "HSE06, DD-r²SCAN, HISS and r²SCAN"}, "range_of_λ_among_the_hybrids_as_percent_of_its_mean": 14}, "atoms_in_HSE06": {"orbital_that_takes_the_carrier": "By Löwdin's projections at x = 0.5 and one k-point, which can make like atoms differ, it has 46% on C1 (mostly p) and 10% on F1 (mostly p), and 9% on the half of the atoms that is furthest from the defect.", "bonds_and_near_distances_that_change_most_Å_from_0_to_-1": ["C1–F1 1.455 → 1.903", "B1–F1 1.515 → 1.381", "Si2–C1 1.897 → 1.800", "C1–Si1 1.888 → 1.836", "C2–B1 1.666 → 1.715", "Si3–C3 1.861 → 1.814"], "columns": "atom | place at x = 0, in Å from the defect's middle | move to x = 1, in Å | moments at x = 0 and 1, in μB | Bader charges likewise", "nearest_atoms": ["F1 | 0.69 0.18 -0.26 | -0.08 0.16 0.30 | 0.00 0.08 | -0.79 -0.89", "B1 | -0.69 -0.18 0.26 | 0.04 -0.01 0.03 | 0.00 0.01 | 1.91 1.95", "C1 | 1.63 1.20 -0.68 | 0.29 0.17 -0.18 | 0.00 0.47 | -1.56 -2.17", "C2 | -1.78 0.85 -0.46 | -0.02 -0.01 0.01 | 0.00 0.00 | -2.73 -2.72", "C3 | -0.39 0.02 1.90 | -0.05 -0.03 0.09 | 0.00 0.00 | -2.72 -2.70", "C4 | -0.43 -1.72 -0.45 | 0.02 0.01 -0.01 | 0.00 0.00 | -2.67 -2.71", "Si1 | 2.98 0.11 0.07 | -0.06 0.02 -0.03 | 0.00 0.04 | 2.88 2.88", "Si2 | 1.35 1.03 -2.55 | 0.01 0.00 0.01 | 0.00 0.08 | 2.86 2.87", "Si3 | -1.87 -0.85 2.63 | -0.03 -0.02 0.03 | 0.00 0.00 | 2.86 2.88"]}, "curves_in_HSE06": {"columns": "x | Q in u½Å | the cell's energy in eV above its own minimum, of B_Si–F_i(0) | of B_Si–F_i(-1). Brackets mark a point that the curve leaves out, as one charge's electrons are changing their state there or before it, and a dash one that wasn't obtained.", "points": ["-0.90 | -2.03 | 2.574 | (3.475)", "-0.68 | -1.52 | 1.406 | (2.314)", "-0.46 | -1.04 | 0.622 | (1.536)", "-0.27 | -0.61 | 0.201 | (1.118)", "0.00 | 0.00 | 0.000 | (0.903)", "0.25 | 0.56 | 0.127 | (0.795)", "0.50 | 1.13 | 0.438 | 0.435", "0.75 | 1.69 | 0.856 | 0.118", "1.00 | 2.25 | 1.350 | 0.000", "1.28 | 2.87 | 1.994 | 0.148", "1.56 | 3.50 | 2.785 | 0.593", "1.86 | 4.19 | 3.821 | 1.384", "2.20 | 4.95 | (5.159) | 2.575"]}, "host_crystal": {"primitive_cell_Å": ["3.0779 0.0000 0.0000", "-1.5390 2.6655 0.0000", "0.0000 0.0000 10.0772"], "supercell_matrix": [[0, 4, 0], [2, -1, -1], [-5, -2, 0]], "nearest_image_Å": 12.3, "means_over_directions_in_r²SCAN": {"optical_permittivity": 6.64, "static_permittivity": 10.0, "mean_longitudinal_optical_phonon_meV": 121}, "masses_of_one_band_and_valley_in_HSE06": {"electron": {"density_of_states": 0.35, "harmonic_mean": 0.34}, "hole": {"density_of_states": 1.6, "harmonic_mean": 0.68}}}, "notes_on_the_results": {"notes_with_values_in_HSE06_unless_they_name_another_method": ["This B_Si–F_i(0) lies 0.11 eV above the lowest that was found at that charge, which lies on the hexagonal site of Si. The level between the two charges' lowest states, which needs a change of site, is at 2.76 eV from the valence band's edge.", "B_Si–F_i(-1) is never the lowest charge (a negative U), by at least 0.55 eV: 0 and -2 are equal at 2.21 eV from the valence band's edge, though their lowest states and its own aren't all on one kind of site.", "In DD-r²SCAN the curves leave out one or more points at or between the minima, from where the energy or slope breaks from their trend, so barriers beyond that are less sure.", "In HISS the carrier changes its orbital on the defect between the minima. The curves keep to one orbital, so barriers beyond that change are less sure."]}, "run_times": ["HSE06 relaxation and search for lower electronic states in our DFT code, 4 runs (161 atoms): 24 to 35 s each on one H100.", "HSE06 in our DFT code: both charges' relaxations, the points of both curves, and the searches for lower electronic states (161 atoms): 256 s on one H100.", "HSE06 relaxation of the perfect supercell, and band edges in the primitive cell, in our DFT code (160 atoms): 17 s on one H200.", "HSE06 electron–phonon couplings with the band edges in our DFT code (161 atoms): 153 s on one H100.", "DD-r²SCAN in our DFT code: both charges' relaxations, the points of both curves, and the searches for lower electronic states (161 atoms): 373 s on one H100.", "DD-r²SCAN relaxation of the perfect supercell, and band edges in the primitive cell, in our DFT code (160 atoms): 17 s on one H200.", "HISS in our DFT code: both charges' relaxations, the points of both curves, and the searches for lower electronic states (161 atoms): 290 s on one H100.", "HISS relaxation of the perfect supercell, and band edges in the primitive cell, in our DFT code (160 atoms): 24 s on one H200.", "r²SCAN in our DFT code: both charges' relaxations, the points of both curves, and the searches for lower electronic states (161 atoms): 1,551 s on 32 vCPUs (AMD EPYC 9755).", "r²SCAN relaxation of the perfect supercell, and band edges in the primitive cell, in our DFT code (160 atoms): 28 s on 32 vCPUs (AMD EPYC)."]}